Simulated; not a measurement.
{"formula": "ZrCoAu", "space_group": "Cmcm", "property": "electric field gradients and quadrupole couplings", "method": {"name": "r²SCAN", "program": "dft", "known_error": "These runs use the DFT code's usual PAW data, as the ground state did."}, "notes": ["The gradients are for atoms at rest. Vzz is the tensor's principal value of largest size. A coupling is the size of eQVzz/h, for the isotope's tabulated quadrupole moment Q (Stone, IAEA, INDC(NDS)-0833, 2021).", "Spin–orbit coupling is left out, which can move the gradients at and beside Au. In our tests it moved some heavy elements' by next to nothing, and Bi's in Bi₂Se₃ by over half.", "The gradients are those of the magnetic state, whose order, uneven filling of the orbitals or slight distortion can give a site a gradient or an asymmetry that the structure's symmetry forbids. Where it makes a site's atoms differ, the largest is given. An NQR line leaves out the hyperfine field of that order, which would split it.", "The remaining notes are on the crystal's structure and ground state.", "r²SCAN puts the magnetic metals Cr, Fe and Co too low in energy beside many of their compounds, so one that has been made can seem unstable, most of all where that element is among its competing phases.", "r²SCAN can give a metal moments that are too large, or that the real one lacks, and can choose the wrong order."], "caution": "Some of these results are doubtful; see the notes after them.", "values": {"sites": {"Zr": {"Vzz_1e21_V_per_m2": 2.92, "asymmetry": 0.54, "isotope": "91Zr", "quadrupole_coupling_size_MHz": 12.4, "highest_NQR_line_MHz": 3.55}, "Co": {"Vzz_1e21_V_per_m2": -4.83, "asymmetry": 0.38, "isotope": "59Co", "quadrupole_coupling_size_MHz": 49.1, "highest_NQR_line_MHz": 10.4}, "Au": {"Vzz_1e21_V_per_m2": -23.2, "asymmetry": 0.01, "Vzz_axis": "along b (towards a neighbouring Co)", "isotope": "197Au", "quadrupole_coupling_size_MHz": 307, "highest_NQR_line_MHz": 153}}}, "structure": {"cell": {"a": 3.387, "b": 16.419, "c": 3.622}, "sites": [["Zr", "4c", 0, 0.1069, 0.25], ["Co", "4c", 0, 0.4578, 0.25], ["Au", "4c", 0, 0.2956, 0.25]], "relaxed_in": "r²SCAN", "starting_structure": "a calculated one from the Alexandria database"}, "ground_state": {"method": "r²SCAN", "program": "dft", "energy_above_hull_meV_per_atom": 51, "magnetic_order": "antiferromagnetic", "kind_of_order_is_decided_in_this_method": false}, "notes_on_the_results": {"notes": ["By Löwdin's projections in the DFT code, Au's d orbitals hold 9.61 electrons, and dxy + dx²−y² − (dxz + dyz)/2 − dz² is +0.03, with z along the axis of Vzz. These counts move charge from anions to cations, so they compare only between sites with like neighbours, and to about 0.03 electron. A positive imbalance makes Vzz more positive, but uneven p orbitals, which aren't counted, often outweigh it.", "The gradient at Au is less sure than the known error says. Those of linear gold(I) were 11 to 38% too small, and those of square-planar gold(III) up to 1.9 mm/s off, most of all where the measured one is near zero.", "At Zr and Co, a coarser mesh of k-points may change the gradient by up to a quarter, or by 0.04 × 10²¹ V/m² where it is small.", "The remaining notes are on the crystal's structure and ground state.", "The magnetic order is undecided, since the lowest states are too close to rank with confidence."]}, "run_times": {"this_property": ["r²SCAN single point with electric field gradients (12 atoms, 936 k-points, spin-polarised): 52 s on 16 vCPUs (Intel Xeon).", "r²SCAN single point with electric field gradients on a coarser k-mesh as a check (12 atoms, 440 k-points, spin-polarised): 54 s on 4 vCPUs (Intel Xeon).", "r²SCAN single point (12 atoms, 594 k-points, spin-polarised): 76 s on 16 vCPUs (AMD EPYC).", "Together these used 38 vCPU-minutes."]}}